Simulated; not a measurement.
{"formula": "KAg2RhF6", "space_group": "R-3", "property": "Bader charges", "method": {"name": "r²SCAN, with Bader's analysis of the density", "program": "our DFT code", "known_error": "In our tests on over 100 crystals, our DFT code's and VASP's mean charges of an element differed by 0.01 e in the median, and by about 0.3 e at most, in perchlorates, where our DFT code's match a calculation with all the electrons."}, "notes": ["A Bader charge is not an oxidation state: in a salt it's usually smaller, and in an alloy it also counts how the atoms share the space.", "Our own script averages the atoms' charges, and gives any maximum of the density on a bond between two like atoms of a non-metal or metalloid to those atoms.", "The remaining notes are on the crystal's structure and ground state.", "r²SCAN puts Cu's and Ag's filled d levels too high, so such a compound's gap is typically 1 to 2 eV too narrow, and can close."], "values": {"mean_charges_e": {"K": 0.89, "Ag": 0.79, "Rh": 1.66, "F": -0.69}, "mean_basin_volumes_Å3": {"K": 18.5, "Ag": 21.2, "Rh": 11.8, "F": 13.7}}, "structure": {"cell": {"a": 6.153, "c": 14.189}, "sites": [["K", "3a", 0, 0, 0], ["Ag", "6c", 0, 0, 0.2678], ["Rh", "3b", 0, 0, 0.5], ["F", "18f", 0.0061, 0.267, 0.5804]], "relaxed_in": "r²SCAN", "starting_structure": "a calculated one from the Alexandria database"}, "ground_state": {"method": "r²SCAN", "program": "our DFT code", "energy_above_hull_meV_per_atom": 31, "magnetic_order": "none"}, "run_times": {"this_property": ["Our DFT code, r²SCAN single point with Bader charges (10 atoms, 7×7×7 k-mesh): 24 s on 4 vCPUs (Intel Xeon)."]}}